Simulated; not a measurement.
{"formula": "YCoNiP2", "space_group": "I-4m2", "property": "magnetic ground state among collinear orders", "method": {"name": "r²SCAN", "program": "dft", "known_error": "On metals of V to Ni other than oxides and halides in our tests, it told rightly whether a magnet has a net moment or is an antiferromagnet in 82 of 96, made strong magnets' net moments 14% too large on average, and gave moments to 13 of 22 that have no magnetic order. Its competing phases and elements may have used any of our builds. Put on one zero, their energies agreed within 0.13 meV per atom in nine of ten, but about one magnetic run in fifty ended in another state."}, "notes": ["The moments are spins alone, and a site's is that within a sphere whose radius is about 0.4 of its atom's shortest bond.", "r²SCAN puts the magnetic metals Cr, Fe and Co too low in energy beside many of their compounds, so one that has been made can seem unstable, most of all where that element is among its competing phases.", "Plain r²SCAN's moments in the antiferromagnetic metals that we tested were about right where the measured ones are large, but 1 to 2 μB too high where those are about 2 μB or less. Plain r²SCAN also gives moments, small or large, to many metals that have no magnetic order."], "caution": "Some of these results are doubtful; see the notes after them.", "structure": {"cell": {"a": 3.824, "c": 9.478}, "sites": [["Y", "2a", 0, 0, 0], ["Co", "2c", 0, 0.5, 0.25], ["Ni", "2d", 0, 0.5, 0.75], ["P", "4e", 0, 0, 0.3766]], "relaxed_in": "r²SCAN", "starting_structure": "a calculated one from the Open Quantum Materials Database"}, "values": {"magnetic_order": "antiferromagnetic", "kind_of_order_is_decided_in_this_method": true, "net_moment_μB_per_formula_unit": 0.0, "site_moments_μB": {"Co": [1.09, -1.09], "Ni": [0.33, -0.33], "P": [0.04, -0.04]}, "list_of_orders": [{"order": "the ground state's order (spins opposed in none of the Co–Co pairs at 3.83 Å, none at 5.42 Å and all at 5.44 Å)", "energy_meV_per_magnetic_atom": -54}, {"order": "spins opposed in all of the Co–Co pairs at 3.83 Å, none at 5.42 Å and half at 5.44 Å", "energy_meV_per_magnetic_atom": -3.9}, {"order": "parallel spins", "energy_meV_per_magnetic_atom": 0}, {"order": "spins opposed in half of the Co–Co pairs at 3.83 Å, all at 5.42 Å and half at 5.44 Å", "energy_meV_per_magnetic_atom": 23}]}, "ground_state": {"method": "r²SCAN", "program": "dft", "energy_above_hull_meV_per_atom": 27}, "notes_on_the_results": {"notes": ["By their coarse meshes of k-points, the list's energies can be several meV off.", "Spins are parallel out to 5.41 Å, and opposed in all of the Co–Co pairs at 5.46 Å and in none at 7.65 Å. The spins form alternating (001) layers, 4.7 Å apart.", "This is the lowest state found from five collinear starts. The list's distances and energies, per Co, are from rougher runs with fewer k-points, on the structure relaxed from parallel spins. With the two compared states relaxed and with the full k-points, this state lies 56 meV per Co below parallel spins. The list leaves out the state without moments, which lies at +98."]}}